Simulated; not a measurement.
{"formula": "Nb2RuIr5", "space_group": "Pbam", "property": "Mössbauer parameters", "of": {"nucleus": "193Ir"}, "method": {"name": "r²SCAN", "program": "dft", "known_error": "These runs use's own PAW data, which differ from the ground state's."}, "notes": ["Spin–orbit coupling is left out, which can move the gradients at and beside Ir. In our tests it moved some heavy elements' by next to nothing, and Bi's in Bi₂Se₃ by over half."], "caution": "Some of these results are doubtful; see the notes after them.", "structure": {"cell": {"a": 5.511, "b": 11.025, "c": 3.886}, "sites": [["Nb", "4g", 0.2448, 0.123, 0], ["Ru", "2b", 0, 0, 0.5], ["Ir", "2d", 0, 0.5, 0.5], ["Ir", "4g", 0.2489, 0.3753, 0], ["Ir", "4h", 0.0028, 0.7501, 0.5]], "relaxed_in": "r²SCAN", "starting_structure": "a calculated one from the Alexandria database"}, "values": {"sites": {"Ir1": {"isomer_shift_mm_per_s": 0.78, "quadrupole_splitting_mm_per_s": -0.52, "Vzz_1e21_V_per_m2": -3.22, "asymmetry": 0.53, "Vzz_axis": "at 47° to its shortest bond (to Ir)"}, "Ir2": {"isomer_shift_mm_per_s": 0.77, "quadrupole_splitting_mm_per_s": -0.41, "Vzz_1e21_V_per_m2": -2.65, "asymmetry": 0.22, "Vzz_axis": "along c"}, "Ir3": {"isomer_shift_mm_per_s": 0.67, "quadrupole_splitting_mm_per_s": -0.46, "Vzz_1e21_V_per_m2": -2.95, "asymmetry": 0.19, "Vzz_axis": "at 46° to its shortest bond (to Ir)"}}, "mean_isomer_shift_mm_per_s": 0.73}, "ground_state": {"method": "r²SCAN", "program": "dft", "energy_above_hull_meV_per_atom": 0, "magnetic_order": "none"}, "notes_on_the_results": {"notes": ["The parameters are for atoms at rest. Velocities are for the γ ray of 73 keV. The splitting has the sign of eQVzz, for the ground level's tabulated quadrupole moment Q of +751 mb (Stone, IAEA, INDC(NDS)-0833, 2021). A site's number counts its element's sites in the structure's order.", "At Ir1, a coarser mesh of k-points changes the quadrupole splitting by 0.06 mm/s.", "At Ir2, a coarser mesh of k-points changes the quadrupole splitting by 0.03 mm/s.", "At Ir3, a coarser mesh of k-points changes the quadrupole splitting by 0.06 mm/s.", "By Löwdin's projections in the DFT code, Ir1's d orbitals hold 7.88 electrons, and dxy + dx²−y² − (dxz + dyz)/2 − dz² is +0.02, with z along the axis of Vzz; Ir2's d orbitals hold 7.88 electrons, and dxy + dx²−y² − (dxz + dyz)/2 − dz² is +0.03, with z along the axis of Vzz; Ir3's d orbitals hold 7.88 electrons, and dxy + dx²−y² − (dxz + dyz)/2 − dz² is +0.03, with z along the axis of Vzz. These counts move charge from anions to cations, so they compare only between sites with like neighbours, and to about 0.03 electron. A positive imbalance makes Vzz more positive, but uneven p orbitals, which aren't counted, often outweigh it.", "The isomer shift is against Ir metal, from the density at the nucleus by a straight line that is fitted to the measured shifts of 7 sites. So few sites make the known error itself unsure, and five of them are complex ions, which we calculated in salts of our own choice."]}, "run_times": {"this_property": ["r²SCAN single point with electric field gradients (16 atoms, 800 k-points): 2.9 min on 4 vCPUs (Intel Xeon).", "r²SCAN single point with electric field gradients on a coarser k-mesh as a check (16 atoms, 378 k-points): 70 s on 4 vCPUs (Intel Xeon).", "r²SCAN single point (16 atoms, 378 k-points): 19 s on 16 vCPUs (AMD EPYC).", "Together these used 21 vCPU-minutes."]}}